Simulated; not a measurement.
{"formula": "Ba4AgSb3O12", "space_group": "Im-3m", "property": "band gap", "method": {"name": "HSE06, without phonons or spin–orbit coupling, but for the values that name the coupling", "program": "dft", "known_error": "In our tests on 80 compounds of Cu or Ag, HSE06 missed the measured gap by 0.35 eV on average, and was usually too narrow."}, "notes": ["Whether the gap is direct is left open, since the calculated cell is nearly 4 copies of a smaller one, whose bands it folds together.", "The change that spin–orbit coupling makes to the gap is from HSE06 made self-consistent with it."], "structure": {"cell": {"a": 8.362}, "sites": [["Ag", "2a", 0, 0, 0], ["Ba", "8c", 0.25, 0.25, 0.25], ["Sb", "6b", 0, 0.5, 0.5], ["O", "12d", 0.25, 0, 0.5], ["O", "12e", 0.2739, 0, 0]], "relaxed_in": "r²SCAN", "starting_structure": "a calculated one from the Alexandria database"}, "values": {"band_gap_eV": 1.25, "gap_type": null, "least_direct_gap_eV": null, "band_gap_with_spin_orbit_eV": 1.23}, "ground_state": {"method": "r²SCAN", "program": "dft", "energy_above_hull_meV_per_atom": 0, "band_gap_eV": 0.42, "band_gap_with_spin_orbit_eV": 0.4, "magnetic_order": "none"}, "run_times": {"this_property": ["HSE06 single point, 2 runs (20 atoms): 17 s (3×3×3 k-mesh) and 27 s (4×4×4 k-mesh) on 16 vCPUs (AMD EPYC).", "HSE06+SOC single point (20 atoms, 3×3×3 k-mesh): 3.5 min on 16 vCPUs (Intel Xeon).", "Together these used 68 vCPU-minutes."]}}